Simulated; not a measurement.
{"formula": "La2NiGa12", "space_group": "P4/nbm", "property": "electric field gradients and quadrupole couplings", "method": {"name": "r²SCAN", "program": "our DFT code", "known_error": "In our tests on 74 crystals, 83 quadrupole couplings of various elements lay typically 10% from the measured ones, and within 25% four times in five, though small ones can be far off."}, "notes": ["The gradients are for atoms at rest. Vzz is the tensor's principal value of largest size. A coupling is the size of eQVzz/h, for the isotope's tabulated quadrupole moment Q (Stone, IAEA, INDC(NDS)-0833, 2021). A site's number counts its element's sites in the structure's order.", "The gradient at Ni is less sure than the known error says. In our repeats of gradients over 0.3 × 10²¹ V/m² that passed our other checks, our DFT code's and VASP's sizes differed by over a quarter at 17 of 48 sites of Ni and 12 of 44 of Ir, against 4% of all others."], "caution": "Some of these results are doubtful; see the notes after them.", "structure": {"origin_choice": 2, "cell": {"a": 6.066, "c": 15.443}, "sites": [["La", "4h", 0.75, 0.25, 0.2427], ["Ni", "2c", 0.75, 0.25, 0], ["Ga", "4g", 0.25, 0.25, 0.1795], ["Ga", "4g", 0.25, 0.25, 0.3394], ["Ga", "8m", 0.0003, 0.9997, 0.0823], ["Ga", "8m", 0.0643, 0.9357, 0.5724]], "relaxed_in": "r²SCAN", "starting_structure": "a measured one from the Crystallography Open Database"}, "values": {"sites": {"La": {"Vzz_1e21_V_per_m2": -1.42, "asymmetry": 0.38, "isotope": "139La", "quadrupole_coupling_size_MHz": 7.08, "highest_NQR_line_MHz": 1.49}, "Ni": {"Vzz_1e21_V_per_m2": -1.88, "asymmetry": 0.0, "isotope": "61Ni", "quadrupole_coupling_size_MHz": 7.37, "highest_NQR_line_MHz": 3.69}, "Ga1": {"Vzz_1e21_V_per_m2": -0.78, "asymmetry": 0.0, "Vzz_axis": "along c (towards a neighbouring Ga)", "isotope": "69Ga", "quadrupole_coupling_size_MHz": 3.23, "highest_NQR_line_MHz": 1.62}, "Ga2": {"Vzz_1e21_V_per_m2": -0.12, "asymmetry": 0.0, "Vzz_axis": "along c (towards a neighbouring Ga)", "isotope": "69Ga", "quadrupole_coupling_size_MHz": 0.504, "highest_NQR_line_MHz": 0.252}, "Ga3": {"Vzz_1e21_V_per_m2": 8.34, "asymmetry": 0.08, "Vzz_axis": "at right angles to c", "isotope": "69Ga", "quadrupole_coupling_size_MHz": 34.5, "highest_NQR_line_MHz": 17.3}, "Ga4": {"Vzz_1e21_V_per_m2": -9.74, "asymmetry": 0.68, "Vzz_axis": "towards a neighbouring Ga", "isotope": "69Ga", "quadrupole_coupling_size_MHz": 40.3, "highest_NQR_line_MHz": 21.6}}}, "ground_state": {"method": "r²SCAN", "program": "our DFT code", "energy_above_hull_meV_per_atom": 2, "magnetic_order": "none"}, "notes_on_the_results": {"notes": ["At Ga1, a coarser mesh of k-points changes the gradient by 5%.", "At Ga2, a coarser mesh of k-points changes the gradient by 14%.", "By Löwdin's projections, Ga1's p orbital along the axis of Vzz holds 0.76 electrons, and the two across it 0.75 each on average; Ga3's p orbital along the axis of Vzz holds 0.57 electrons, and the two across it 0.77 each on average; Ga4's p orbital along the axis of Vzz holds 0.76 electrons, and the two across it 0.57 each on average. These counts move charge from anions to cations, so they compare only between sites with like neighbours, and to about 0.03 electron. In our tests an imbalance of under 0.2 electron followed the gradient poorly.", "At La and Ni, a coarser mesh of k-points may change the gradient by up to a quarter, or by 0.04 × 10²¹ V/m² where it is small."]}, "run_times": {"this_property": ["Our DFT code, r²SCAN single point with electric field gradients, 2 runs (30 atoms): 23 s (100 k-points) and 27 s (196 k-points) on 16 vCPUs (AMD EPYC).", "Our DFT code, r²SCAN single point (30 atoms, 192 k-points): 56 s on 16 vCPUs (AMD EPYC).", "Together these used 28 vCPU-minutes."]}}